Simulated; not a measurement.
{"formula": "Na5Ce3O8", "space_group": "R-3m", "property": "band gap", "method": {"name": "HSE06, without phonons or spin–orbit coupling", "program": "dft", "known_error": "We have no test on such magnets, and in our tests on 44 magnetic insulators of 3d metals HSE06 missed the measured gap by 0.7 eV on average."}, "notes": ["Coordinates of k are in the reciprocal axes of the conventional cell.", "The remaining notes are on the crystal's structure and ground state.", "r²SCAN+U can choose the wrong magnetic order, or give one to a crystal that really has none."], "caution": "Some of these results are doubtful; see the notes after them.", "values": {"band_gap_eV": 0.33, "gap_type": "direct", "valence_top_at": "zone-boundary point k = (0, 0.5, 1)", "conduction_bottom_at": "zone-boundary point k = (0, 0.5, 1)", "least_direct_gap_eV": 0.33, "sizes_of_the_largest_moments_within_atomic_spheres_μB": {"Ce": 0.75}}, "structure": {"cell": {"a": 7, "c": 16.446}, "sites": [["Na", "3a", 0, 0, 0], ["Na", "3b", 0, 0, 0.5], ["Na", "9d", 0.5, 0, 0.5], ["Ce", "9e", 0.5, 0, 0], ["O", "6c", 0, 0, 0.2585], ["O", "18h", 0.1545, 0.8455, 0.595]], "relaxed_in": "r²SCAN+U (U = 1 eV on Ce)", "starting_structure": "a calculated one from the Alexandria database"}, "ground_state": {"method": "r²SCAN+U", "program": "dft", "energy_above_hull_meV_per_atom": 32, "band_gap_eV": 0.0, "magnetic_order": "ferromagnetic", "kind_of_order_is_decided_in_this_method": false}, "notes_on_the_results": {"notes": ["Both edges belong to the majority spin.", "The valence bands are as high at the zone-boundary point k = (0.5, 0, 0.5), to within 0.01 eV.", "HSE06's state is the lower of two that were found with the d or f orbitals filled differently, by 3 meV per atom.", "The remaining notes are on the crystal's structure and ground state.", "The magnetic order is undecided, since the lowest states are too close to rank with confidence.", "The crystal comes out as a metal with its U, which suits insulators: a U favours moments, and an order of charges or orbitals that would open a gap can be missed."]}, "run_times": {"this_property": ["HSE06 single point with band energies, 3 runs (16 atoms, 4×4×4 k-mesh, spin-polarised): from 2.3 min (bands at 1 k-point) to 7.0 min (bands at 7 k-points) on 16 vCPUs, summing to 15 min.", "PBEsol+U single point, 2 runs (16 atoms, 16 k-points, spin-polarised): 15 to 20 s each on 4 vCPUs (AMD EPYC).", "PBEsol+U search for the lowest filling of the orbitals (16 atoms, 16 k-points, spin-polarised, light settings): 4.2 min on 4 vCPUs (Intel Xeon).", "Together these used 4.3 vCPU-hours."]}}